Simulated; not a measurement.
{"formula": "BaEu6H2Si3B6O26", "space_group": "P6mm", "property": "band gap and magnetic moments under pressure", "method": {"name": "r²SCAN, from cells of slightly less and more volume with the shape and atoms relaxed, at 0 K", "program": "dft", "known_error": "In our tests of r²SCAN on nine mostly stiff crystals without moments, the gap's dE/d ln V was on average 1.0 eV from the measured one and its dE/dP 7 meV per GPa, though a soft crystal's error per GPa can be many times that, and those tests say nothing of a magnet's slopes."}, "notes": ["The remaining notes are on the crystal's structure and ground state.", "r²SCAN puts Eu's filled 4f levels too high, which narrows the gap of a compound of divalent Eu or closes it, and its volume can be 5% too small. It also binds trivalent Eu too weakly, by about 0.6 eV for each Eu atom beyond its usual error, in our test against measurement.", "Beside the open 4f shell of trivalent Ce, Eu or Yb, the gap in r²SCAN usually opens at the 4f levels, and was 4 to 8 times too narrow in our tests on five oxides.", "r²SCAN can choose the wrong magnetic order, or give one to a crystal that really has none."], "caution": "Some of these results are doubtful; see the notes after them.", "values": {"gap_slope_with_pressure_meV_per_GPa": null, "gap_slope_with_log_volume_eV": null, "least_direct_gap_slope_with_log_volume_eV": null, "log_moment_slope_with_log_volume": 0.15, "hydrostatic_bulk_modulus_GPa": 139}, "structure": {"cell": {"a": 10.789, "c": 4.747}, "sites": [["Ba", "1a", 0, 0, 0.0089], ["Eu", "6e", 0.2156, 0.7844, 0.0136], ["H", "2b", "1/3", "2/3", 0.4401], ["Si", "3c", 0.5, 0, 0.5693], ["B", "6d", 0.2501, 0, 0.4991], ["O", "2b", "1/3", "2/3", 0.2354], ["O", "6d", 0.2614, 0, 0.7959], ["O", "6d", 0.3797, 0, 0.3523], ["O", "6e", 0.1262, 0.8738, 0.378], ["O", "6e", 0.4281, 0.5719, 0.7596]], "relaxed_in": "r²SCAN", "starting_structure": "a measured one from the Crystallography Open Database"}, "ground_state": {"method": "r²SCAN", "program": "dft", "energy_above_hull_meV_per_atom": 0, "band_gap_eV": 0.54, "magnetic_order": "ferromagnetic", "kind_of_order_is_decided_in_this_method": false}, "notes_on_the_results": {"notes": ["With 2% less and more volume (steps of 0.02 in ln V), and the shape and atoms relaxed, in the same magnetic order, the pressure changes by +2.92 and −2.65 GPa, which is a bulk modulus of 139 GPa. Each 1% of volume changes a by 0.26% and c by 0.48%.", "The r²SCAN gap changes by +49 meV when squeezed and by −59 meV when stretched. Those make no single slope. The squeezed side alone gives a dE/d ln V of −2.46 eV and the stretched side −2.94, and neither counts as a result.", "The least direct gap changes by +48 meV when squeezed and by −57 meV when stretched. Those make no single slope. The squeezed side alone gives a dE/d ln V of −2.40 eV and the stretched side −2.87, and neither counts as a result.", "The integral of the spin density's size, which is 0.86 μB per atom, changes by −0.28% when squeezed and by +0.31% when stretched, so d ln m/d ln V is 0.15. The net moment doesn't change.", "Its elastic constants didn't settle whether the structure is mechanically stable, and these results are for it with its symmetry kept.", "The remaining notes are on the crystal's structure and ground state.", "Its Eu has a moment of about 6 μB, which marks it as trivalent, or nearly so. The real trivalent ion has no moment in its ground state, since its orbital moment, which is left out here, cancels its spin. r²SCAN also puts its one empty majority-spin 4f level at or just above the Fermi level, which closes any real gap or makes it far too narrow.", "The magnetic order is undecided, since the lowest states are too close to rank with confidence.", "The gap depends on the order: in r²SCAN and on the same k-points, another state, with opposed spins and no net moment, has a gap that is 0.07 eV wider."]}, "run_times": {"this_property": ["r²SCAN relaxation in a fixed cell, 5 runs (44 atoms, 128 k-points, spin-polarised): from 49 s (2 steps) to 2.6 min (5 steps) on 16 vCPUs, summing to 8.9 min.", "r²SCAN single point with band energies, 3 runs (44 atoms, 128 k-points, bands at 28 k-points, spin-polarised): 50 to 90 s each on 16 vCPUs, summing to 3.4 min.", "Together these used 3.3 vCPU-hours."]}}